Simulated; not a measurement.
{"formula": "Sc2Mn2Ge2C", "space_group": "I4/mmm", "property": "magnetic moments under pressure", "method": {"name": "r²SCAN, from cells of slightly less and more volume with the shape and atoms relaxed, at 0 K", "program": "dft", "known_error": "In our tests of r²SCAN on three strongly magnetic metals, the net moment's fall with pressure was within 12% of the measured one in two of them, but three times too small in YFe₂, and in 29 crystals whose d ln m/d ln V was 1 or more, another meta-GGA found no magnetic order in half, and typically differed by a factor of two in the rest."}, "notes": ["The remaining notes are on the crystal's structure and ground state.", "r²SCAN can give a metal moments that are too large, or that the real one lacks, and can choose the wrong order."], "caution": "The crystal's structure or ground state is in some doubt; see the notes after the results.", "values": {"log_moment_slope_with_log_volume": 0.91, "hydrostatic_bulk_modulus_GPa": 96.6}, "structure": {"cell": {"a": 3.97, "c": 13.921}, "sites": [["Sc", "4e", 0, 0, 0.1639], ["Mn", "4c", 0, 0.5, 0], ["Ge", "4e", 0, 0, 0.3664], ["C", "2a", 0, 0, 0]], "relaxed_in": "r²SCAN", "starting_structure": "a calculated one from the Alexandria database"}, "ground_state": {"method": "r²SCAN", "program": "dft", "energy_above_hull_meV_per_atom": 0, "magnetic_order": "antiferromagnetic"}, "notes_on_the_results": {"notes": ["With 2% less and more volume (steps of 0.02 in ln V), and the shape and atoms relaxed, in the same magnetic order, the pressure changes by +2.01 and −1.86 GPa, which is a bulk modulus of 96.6 GPa. Each 1% of volume changes a by 0.32% and c by 0.37%.", "The integral of the spin density's size, which is 1.07 μB per atom, changes by −1.89% when squeezed and by +1.73% when stretched, so d ln m/d ln V is 0.91.", "The remaining notes are on the crystal's structure and ground state.", "In its magnetic order, a distortion strains the crystal by up to 0.3% and shifts atoms by up to 0.04 Å, which is averaged out in the structure that is given."]}, "run_times": {"this_property": ["r²SCAN relaxation in a fixed cell, 7 runs (28 atoms, 245 k-points, spin-polarised): from 2.0 min (1 step) to 8.2 min (4 steps) on 16 vCPUs, summing to 25 min."]}}